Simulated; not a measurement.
{"formula": "LiCeClF4", "space_group": "C2/m", "property": "band gap", "method": {"name": "HSE06, without phonons or spin–orbit coupling, but for the values that name the coupling", "program": "dft", "known_error": "In our three tests on gaps that end in an empty f level, HSE06 without spin–orbit coupling lay 0 to 1.1 eV above the measured optical gap."}, "notes": ["The change that spin–orbit coupling makes to the gap is from HSE06 made self-consistent with it.", "Coordinates of k are in the reciprocal axes of the conventional cell."], "values": {"band_gap_eV": 2.47, "gap_type": "direct", "valence_top_at": "zone-boundary point k = (1, 0, 0)", "conduction_bottom_at": "zone-boundary point k = (1, 0, 0)", "least_direct_gap_eV": 2.47, "band_gap_with_spin_orbit_eV": 2.35, "gap_type_with_spin_orbit": "indirect, but nearly direct", "valence_top_with_spin_orbit_at": "Γ", "conduction_bottom_with_spin_orbit_at": "zone-boundary point k = (1, 0, −0.5)", "least_direct_gap_with_spin_orbit_eV": 2.37}, "structure": {"cell": {"a": 10.286, "b": 7.105, "c": 6.9, "beta": 107.43}, "sites": [["Li", "4i", 0.1345, 0, 0.2829], ["Ce", "4i", 0.2664, 0, 0.8795], ["Cl", "4i", 0.4887, 0, 0.2288], ["F", "4i", 0.052, 0, 0.8031], ["F", "4i", 0.2115, 0, 0.558], ["F", "8j", 0.2041, 0.1875, 0.1413]], "relaxed_in": "r²SCAN", "starting_structure": "a calculated one from the Alexandria database"}, "ground_state": {"method": "r²SCAN", "program": "dft", "energy_above_hull_meV_per_atom": 6, "band_gap_eV": 1.29, "magnetic_order": "none"}, "notes_on_the_results": {"notes": ["The valence bands are as high at Γ, to within 0.01 eV.", "The conduction bands are as low at the zone-boundary point k = (1, 0, −0.5), to within 0.01 eV."]}, "run_times": {"this_property": ["HSE06 single point with band energies, 2 runs (14 atoms): 94 s (30 k-points, bands at 8 k-points) and 3.7 min (75 k-points, bands at 9 k-points) on 16 vCPUs (AMD EPYC).", "r²SCAN+SOC single point with band energies (14 atoms, 24 k-points, with a search for the band edges over many further k-points): 7 s on 16 vCPUs (AMD EPYC).", "HSE06+SOC single point with band energies (14 atoms, 30 k-points, bands at 2 k-points): 6.6 min on 16 vCPUs (AMD EPYC).", "Together these used 3.2 vCPU-hours."]}}